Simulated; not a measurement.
{"formula": "CuMgO2", "space_group": "I4_1/amd", "property": "magnetic ground state among collinear orders", "method": {"name": "r²SCAN", "program": "dft", "known_error": "On insulators without a U in our tests, it told rightly whether a magnet has a net moment or is an antiferromagnet in 124 of 135, missed measured ordered moments by 0.4 μB on average, and gave an order to 9 of 22 that really have none. Its competing phases and elements may have used any of our builds. Put on one zero, their energies agreed within 0.13 meV per atom in nine of ten, but about one magnetic run in fifty ended in another state."}, "notes": ["The moments are spins alone, and a site's is that within a sphere whose radius is about 0.4 of its atom's shortest bond."], "caution": "Some of these results are doubtful; see the notes after them.", "values": {"magnetic_order": "antiferromagnetic", "kind_of_order_is_decided_in_this_method": true, "net_moment_μB_per_formula_unit": 0.0, "site_moments_μB": {"Cu": [0.66, -0.66], "O": [0.16, -0.16]}, "list_of_orders": [{"order": "the ground state's order (spins opposed in none of the Cu–Cu pairs at 2.84 Å and all at 3.14 Å)", "energy_meV_per_magnetic_atom": -6.7}, {"order": "spins opposed in half of the Cu–Cu pairs at 2.84 Å and 3/4 at 3.14 Å", "energy_meV_per_magnetic_atom": -4.2}, {"order": "spins opposed in none of the Cu–Cu pairs at 2.84 Å and half at 3.14 Å", "energy_meV_per_magnetic_atom": -2.8}, {"order": "spins opposed in half of the Cu–Cu pairs at 2.84 Å and 1/4 at 3.14 Å", "energy_meV_per_magnetic_atom": -0.2}, {"order": "parallel spins", "energy_meV_per_magnetic_atom": 0}, {"order": "spins opposed in all of the Cu–Cu pairs at 2.84 Å and half at 3.14 Å", "energy_meV_per_magnetic_atom": 14.8}]}, "structure": {"origin_choice": 2, "cell": {"a": 5.673, "c": 9.656}, "sites": [["Cu", "8c", 0, 0, 0], ["Mg", "8d", 0, 0, 0.5], ["O", "16h", 0, 0.0132, 0.7201]], "relaxed_in": "r²SCAN", "starting_structure": "a calculated one from the Alexandria database"}, "ground_state": {"method": "r²SCAN", "program": "dft", "energy_above_hull_meV_per_atom": 56}, "notes_on_the_results": {"notes": ["By their coarse meshes of k-points, the list's energies can be several meV off.", "Another structure of this formula, one from the Materials Project in space group Cmme, lies 18 meV per atom below the crystal.", "Spins are parallel out to 2.84 Å, and opposed in all of the Cu–Cu pairs at 3.14 Å. The spins form alternating (001) layers, 2.4 Å apart.", "This is the lowest state found from nine collinear starts. The list's distances and energies, per Cu, are from rougher runs with fewer k-points, on the structure relaxed from parallel spins. With the full k-points, and relaxed only where that promised a gain, this state lies 6.7 meV per Cu below parallel spins. Relaxing this order promised next to no gain, so its structure is the one to which the parallel start relaxed. The list leaves out further states, from +5.7 up.", "Without a U, the gap in r²SCAN of a compound with moments on an open d shell can be several times too narrow."]}}